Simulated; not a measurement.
{"formula": "MgCoF6", "space_group": "R-3", "property": "altermagnetism and spin splitting", "method": {"name": "r²SCAN+U (U = 2.3 eV on Co)", "program": "dft", "known_error": "Its classing of a given order agreed with a second analysis for all 137 antiferromagnets in our tests, so it is as sure as the calculated order and structure."}, "notes": ["These values belong to the calculated collinear order, which may well not be the real one, and another order would have others.", "The remaining notes are on the crystal's structure and ground state.", "In our tests on five chlorides and bromides, the gap in r²SCAN with a U was up to 1.5 eV too narrow. We have tested no fluoride, whose gap may be several eV too narrow.", "r²SCAN+U can choose the wrong magnetic order, or give one to a crystal that really has none."], "caution": "The crystal's structure or ground state is in some doubt; see the notes after the results.", "structure": {"cell": {"a": 4.889, "c": 12.969}, "sites": [["Mg", "3a", 0, 0, 0], ["Co", "3b", 0, 0, 0.5], ["F", "18f", 0.0223, 0.382, 0.2456]], "relaxed_in": "r²SCAN+U (U = 2.3 eV on Co)", "starting_structure": "a calculated one from the Materials Project"}, "values": {"is_altermagnet": false, "largest_spin_moment_within_a_sphere_μB": 0.88}, "ground_state": {"method": "r²SCAN+U", "program": "dft", "energy_above_hull_meV_per_atom": 0, "magnetic_order": "antiferromagnetic", "kind_of_order_is_decided_in_this_method": false}, "notes_on_the_results": {"notes": ["In the calculated order, spins are opposed in 2/3 of the Co–Co pairs at 4.89 Å and in 2/3 at 5.16 Å. The real crystal's pattern can be another.", "It isn't an altermagnet, since a translation takes one spin's atoms to the other's, which makes the two spins' bands the same at every k-point. None of the orders that were searched is one.", "The remaining notes are on the crystal's structure and ground state.", "The magnetic order is undecided, since the lowest states are too close to rank with confidence.", "The gap depends on the order: in r²SCAN+U and on the same k-points, another state, with a net moment of 1.0 μB per formula unit, has a gap that is 0.16 eV narrower."]}}